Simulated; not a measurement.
{"title": "Selective deposition: a molecule's loss from a full layer of BuSH [butanethiol] on bare Mo(110), by H₂ [hydrogen]", "notation": "A star marks what is bound to the surface. Where an atom or a bond is called the face's, it may be the layer's.", "scope": "Only a few sorts of loss were searched, and “the by-product” is whatever leaves the layer. The co-reactant has to react within the layer. Any that splits elsewhere on the metal and diffuses in is left out. No other isomer of what leaves was searched.", "series": [{"series": "Selective deposition: a molecule's loss from a layer of BuSH [butanethiol] on each surface, by H₂ [hydrogen]", "what_changes": "the surface"}, {"series": "Selective deposition: a molecule's loss from a layer of each inhibitor on bare Mo(110), by H₂ [hydrogen]", "what_changes": "the inhibitor"}, {"series": "Selective deposition: a molecule's loss from a layer of BuSH [butanethiol] on bare Mo(110), by each co-reactant", "what_changes": "the co-reactant"}], "method": {"slab": "The slab was cut from the bulk crystal, with 4 atomic layers. The lowest 2 are held at the bulk's places. Its pattern was then repeated in a wider cell. It carries a layer of C₄H₉S from BuSH, held by S–Mo bonds (BuSH → C₄H₉S* + ½ H₂), with 9 in the cell, or 5.9 per nm². Learned potentials proposed that packing, and it's full by our own criterion. For each sort of loss up to three molecules were tried, from the half that the potential finds better held (or the nearest pairs, for a disulfide), and the easiest is given. A weaker one may go sooner, and the last ones later. For this record DFT relaxed all but the 44 held atoms of the slab's 214 (Mo₈₈C₃₆H₈₁S₉), in a periodic cell of 12.96 by 13.34 Å at 117° (1.54 nm²) that is 30 Å high.", "dft": "Plane-wave PAW DFT, with a cutoff of 510 eV (around which the plane waves fade out), a 2×2 mesh of k-points shifted from Γ by 0.5 and 0.5 of a step, Gaussian smearing of 0.2 eV and a dipole correction. Each gas is one molecule in a box, at the same cutoff. Structures were converged on r²SCAN+rVV10's own forces, to 0.03 eV/Å unless a doubt says otherwise, by our optimiser, in which a learned potential only chooses the next point. Each energy is then a single point with a search for lower electronic states, magnetic ones included. The values in optB88-vdW, rev-vdW-DF2 and RPBE are such single points on r²SCAN+rVV10's structures, and not those methods' own minima or saddles. RPBE has no dispersion term, so can put a state that dispersion binds, as it does a large adsorbed molecule, far too high.", "search_for_poses": "The bound state is the lowest unreacted one that the searches for reactions met, so only places near the reacting sites were tried.", "search_for_reactions": "The sorts of reaction were chosen by rule, from the molecule's groups and the face's sites. Each was searched with the potential PET-MAD (PET-MAD-S 1.6, learned from r²SCAN without spin), with D3(BJ) added, from many docked starts at a few sites of each kind, by climbing from half-made bonds and by driving them. DFT followed the likeliest paths of the likeliest sorts, going by their tops and by how firmly their products are held. A product is its own path's, where one was joined, and a lower one may lie at another site. A saddle has a negative curvature in DFT, and was followed down on both sides. No barrier was searched for between the gas, the bound state and a path's own start. A lower path, or another reaction altogether, may exist.", "warnings": "The optimiser's points go through the program's interface for dynamics, which can warn of a trajectory's energy whenever the search jumps to an unrelated structure. A real change of electronic state at a given structure shows against its single point, and is then listed as a doubt.", "states": "All of these are r²SCAN+rVV10's, unless a key names another method. An atom's number is its place in the cell, and a bonded neighbour is any atom within about 1.3 times the sum of the covalent radii, which at a saddle can be a mere contact. An imaginary wavenumber is from DFT's curvature along a direction that the optimiser's model gave, so its size is a lower limit. The dipole is the whole cell's, and is positive where its positive end is on top. Lists of vibrations hold the other atoms still, and so can give a smaller imaginary one. Positions are those of the molecule and the atoms that hold it, with the vacuum along +z."}, "known_errors": ["This method's transition states missed our check against measurements: r²SCAN+rVV10 put 18 of 19, mostly of small molecules on silicon and metals, lower against the gas than experiments do, and was off by 0.38 eV on average (76% of their mean size, or 3.7 decades in a rate at 250 °C), and rev-vdW-DF2 by 0.30 eV (59%). A second check judged r²SCAN+rVV10's mean errors by pass marks that we fixed beforehand. Its measurements are mostly of small molecules, and its desorptions mostly of weakly bound ones, near 200 K. The 55 free-energy barriers to desorption from metals were 22% off, mostly too high, which passes, but is no better than guessing one value for all (rev-vdW-DF2 was 30% off, mostly too low, and misses). Without Au and Ag r²SCAN+rVV10's error is 32%, which would miss. The 31 on bare oxides and graphite were 18% off, which passes (rev-vdW-DF2 was 29% off, and misses). The 20 prefactors of desorption were 1.5 decades off, mostly too high, which only just passes, but is no better than guessing one value for all. The 16 free-energy barriers to a first reaction on metals were 26% off, mostly too low, which misses (rev-vdW-DF2 was 26% off, mostly too low, and misses). The 14 free-energy barriers to a layer's decomposition on metals were 51% off, mostly too high, which misses, and is no better than guessing one value for all (rev-vdW-DF2 was 50% off, and misses). The worst was four times too high, in a perfect layer that left its fragments no free site, and 3 more layers gave no value. The 10 chances that a precursor reacts at a collision were 4.2 decades off, too high in 8, which misses, and is no better than guessing one value for all (rev-vdW-DF2 was 4.0 decades off, too high in 8, and misses). About half of those references are our estimates from the dose that saturates a face, whereas the calculation is for its best site. The 12 chances that H₂ or CH₄ reacts at a collision with a metal were 1.6 decades off, too high in 12, which passes (rev-vdW-DF2 was 1.0 decades off, too high in 10, and passes). The 43 full layers' densities were 27% off, which misses. On metals the outcome was right for 42 of 43 molecules that react on heating, and 18 of 27 that leave whole, which misses. Another 5 of its slowest cases hadn't ended. No rate was checked for a precursor of Mo, Ru or Hf, on a native oxide, or for any precursor on a layer.", "Outside the rates, energies are electronic ones, extrapolated to no smearing, with no zero-point, thermal or entropy terms and no spin–orbit coupling. They hold for this slab and coverage, and the slab's size wasn't varied for this case.", "The layer is one small, perfect patch, and its neighbours' rearranging adds noise to every energy. A molecule beside a gap, a step or an earlier loss may go much sooner. One that has made further bonds to the face or to its neighbours, which this layer leaves out, may go much later.", "These are calculated steps on ideal slabs, and no forecast of whether or where a film grows, even where the methods agree. A rule that we built on such steps called 22 of 50 published cases of selective deposition rightly (44%), where always saying “no selectivity” gets 25."], "doubts": ["Some of these results are doubtful; see the notes after them."], "reactions": [{"sort": "the group's replacement by the co-reactant", "equation": "C₄H₉S* + H₂ → BuSH + H*", "outcome": "DFT joined no sound path from the reactants to the product. A further search near the proposed top found a saddle.", "doubts": ["Some of these results are doubtful; see the notes after them."], "values": [{"quantity": "energy of the highest saddle, from the reactants apart", "eV": {"r²SCAN+rVV10": 0.62, "optB88-vdW": 0.86, "rev-vdW-DF2": 0.71, "RPBE": 1.08}, "agreement": "The slab's 3 methods with dispersion agree on the sign, and span 0.24 eV, or 39% of r²SCAN+rVV10's value. RPBE, without dispersion, has the same sign as r²SCAN+rVV10."}, {"quantity": "reaction energy with the by-product in the gas, from the reactants apart", "eV": {"r²SCAN+rVV10": 1.88, "optB88-vdW": 2.0, "rev-vdW-DF2": 1.78, "RPBE": 0.23}, "agreement": "The slab's 3 methods with dispersion agree on the sign, and span 0.22 eV, or 12% of r²SCAN+rVV10's value. RPBE, without dispersion, has the same sign as r²SCAN+rVV10."}], "states": [{"state": "the saddle", "lengths_Å": {"H216–S121": 1.58, "H215–H216": 2.14, "H215–Mo67": 1.93, "S121–Mo67": 2.57, "S121–Mo69": 2.33, "S121–Mo87": 2.36}, "imaginary_wavenumber_per_cm": 566, "bonded_neighbours_Å": {"Mo67": "H215 1.93, H216 1.98, S121 2.57, 10 Mo at 2.70 to 3.17", "Mo69": "S121 2.33, 10 Mo at 2.62 to 3.16", "Mo87": "S121 2.36, S135 2.87, 10 Mo at 2.67 to 3.23", "S121": "H216 1.58, C120 1.85, Mo69 2.33, Mo87 2.36, Mo67 2.57", "H215": "Mo67 1.93, Mo75 1.96, Mo70 1.99", "H216": "S121 1.58, Mo67 1.98"}, "bader_charges_e": {"Mo67": 0.28, "Mo69": 0.17, "Mo87": 0.29, "S121": -0.47, "H215": -0.46, "H216": -0.1}, "work_function_eV": 2.48, "dipole_e_Å": 2.0}, {"state": "the surface after the step", "is": "a minimum", "lengths_Å": {"H215–Mo80": 1.91}, "bonded_neighbours_Å": {"Mo76": "10 Mo at 2.62 to 3.15", "Mo80": "H215 1.91, 10 Mo at 2.66 to 3.16, S205 2.75", "Mo81": "H215 2.00, S135 2.53, 10 Mo at 2.69 to 3.15", "H215": "Mo80 1.91, Mo81 2.00, Mo85 2.01"}, "bader_charges_e": {"Mo76": 0.0, "Mo80": 0.23, "Mo81": 0.3, "H215": -0.48}, "work_function_eV": 2.67, "dipole_e_Å": 1.84, "other_bonds_since_the_reactants": "Mo81–H215 and Mo85–H215 formed"}], "vibrations_at_its_top": {"method": "r²SCAN+rVV10, harmonic, with imaginary wavenumbers written as negative", "note": "The whole molecule that moves in these is another of the layer's. Of the one that reacts, only the atoms at or beside its changing bonds move.", "moving_atoms": "C4H11MoS2", "zero_point_energy_less_the_reactants_eV": 0.05}, "positions_Å": {"the surface after the step": "Mo67 6.12 6.47 12.59; Mo69 3.81 8.59 12.57; Mo80 3.10 3.23 12.65; Mo81 9.54 12.39 12.64; Mo85 7.21 14.50 12.61; Mo87 6.48 9.13 12.65; C120 5.21 8.84 16.04; S121 5.18 7.93 14.42; H215 8.82 13.94 13.67"}, "notes_on_the_results": {"doubts": ["Its saddle is that of one stage of the reaction, and wasn't joined to the reactants and the product, so a higher one may lie on the way."]}}], "rates": {"about": "Rates are by transition-state theory, from each named method's energies on r²SCAN+rVV10's structures, with a value for each temperature. The spread is the range of the methods' logarithms. rev-vdW-DF2 and optB88-vdW are close kin, so their agreement shows little. Gases are ideal, with their translation, rigid rotation, symmetry number and spin. Calculated vibrations are r²SCAN+rVV10's harmonic ones, of the whole molecule and of the surface's light atoms that it engages. A small imaginary one counts as real, and any under 50 cm⁻¹ is raised to that. Every site is taken to cover 0.2 nm², to match the calculated one, to ignore its neighbours and to trap each molecule that strikes it while it's empty. Desorption follows from that by detailed balance. “At once” marks a constant over kT/h, about 10¹³ s⁻¹, where this theory fails and no spread is given. A reaction's rate is how fast an unreacted site is converted for good, if that were its only reaction. A layer's group that leaves as a molecule counts as lost only once it's in the gas. The rate includes the wait for a molecule, so it can't exceed the collisions, and methods that all reach that limit may still differ on the barrier. Tunnelling, other conformers and a weakly bound molecule's free gliding are left out, so the spread isn't the whole error. These are single steps on an ideal face, and not rates of growth. The saddle relaxes back to a split H₂, whose energy is known only in r²SCAN+rVV10. The other methods' rates shift that by their median difference in 35 like losses on this face.", "celsius": [150, 250, 350, 450], "gas_pressure_Pa": 10, "log10_collisions_with_a_site_per_second": [5.3, 5.2, 5.2, 5.1], "reactions": [{"equation": "C₄H₉S* + H₂ → BuSH + H*", "note": "Its path passes through a minimum at -1.18 eV in r²SCAN+rVV10, and its rate includes the wait there, with another state's vibrations standing in for that minimum's.", "vibrations": "calculated", "log10_chance_that_a_colliding_molecule_reacts_before_it_leaves": {"r²SCAN+rVV10": [-18.9, -14.7, -11.8, -9.7], "rev-vdW-DF2": [-17.7, -13.7, -11.0, -9.1], "optB88-vdW": [-20.3, -15.8, -12.8, -10.6], "spread": [2.6, 2.1, 1.8, 1.5]}, "log10_rate_per_site_per_second": {"r²SCAN+rVV10": [-17.1, -10.2, -6.7, -4.6], "rev-vdW-DF2": [-13.7, -8.5, -5.8, -3.9], "optB88-vdW": [-15.6, -10.6, -7.6, -5.4], "spread": [3.4, 2.1, 1.8, 1.5]}}]}, "notes_on_the_results": {"doubts": ["The layer is crowded, in that its weakest molecule gains 0.7 eV less than a lone one in r²SCAN+rVV10. Any one molecule's loss can relieve that, so a fast loss may only thin the layer.", "No bound state of the whole molecule was found."]}, "run_times": ["r²SCAN+rVV10 relaxation, with the learned potential PET-MAD choosing the steps, 7 runs (201 to 216 atoms): 258 to 998 s each on 16 vCPUs (AMD EPYC, Intel Xeon).", "r²SCAN+rVV10 single point, with a search for lower electronic states, 8 runs (201 to 216 atoms): 1,277 to 3,664 s each on 16 vCPUs (AMD EPYC, Intel Xeon).", "r²SCAN+rVV10 relaxation of a molecule in the DFT code, with the learned potential PET-MAD choosing the steps, 2 runs (2 to 15 atoms): 15 to 63 s each on 8 vCPUs (AMD EPYC, Intel Xeon).", "r²SCAN+rVV10 single point of a molecule in the DFT code, with a search for lower electronic states, 2 runs (2 to 15 atoms): 15 to 71 s each on 8 vCPUs (AMD EPYC, Intel Xeon).", "search for the step's paths with the learned potential PET-MAD and D3(BJ) (216 atoms): 7,833 s on 32 vCPUs (Intel Xeon).", "r²SCAN+rVV10 search for saddles and their ends in the DFT code, with the learned potential PET-MAD choosing the steps (216 atoms): 54,081 s on 16 vCPUs (Intel Xeon).", "search for the lowest product with the learned potential PET-MAD and D3(BJ) (216 atoms): 438 s on 32 vCPUs (Intel Xeon).", "r²SCAN+rVV10 search near a path's top in the DFT code, with the learned potential PET-MAD choosing the steps (216 atoms): 2,013 s on 16 vCPUs (AMD EPYC).", "rev-vdW-DF2 single point, with a search for lower electronic states, 3 runs (201 to 216 atoms): 600 to 703 s each on 16 vCPUs (AMD EPYC).", "optB88-vdW single point, with a search for lower electronic states, 3 runs (201 to 216 atoms): 767 to 880 s each on 16 vCPUs (AMD EPYC).", "RPBE single point, with a search for lower electronic states, 3 runs (201 to 216 atoms): 735 to 1,518 s each on 16 vCPUs (AMD EPYC, Intel Xeon).", "anneals by molecular dynamics, and relaxations with a learned potential, and not DFT (201 atoms): 56 s on one shared H100.", "rev-vdW-DF2 single point of a molecule in the DFT code, with a search for lower electronic states, 2 runs (2 to 15 atoms): 9 to 22 s each on 8 vCPUs (AMD EPYC).", "optB88-vdW single point of a molecule in the DFT code, with a search for lower electronic states, 2 runs (2 to 15 atoms): 10 to 22 s each on 8 vCPUs (AMD EPYC).", "RPBE single point of a molecule in the DFT code, with a search for lower electronic states, 2 runs (2 to 15 atoms): 5 to 14 s each on 8 vCPUs (AMD EPYC).", "r²SCAN+rVV10 force constants by finite differences in the DFT code, 6 runs (201 to 216 atoms): 650 to 10,695 s each on 16 vCPUs (Intel Xeon).", "r²SCAN+rVV10 force constants by finite differences in the DFT code, 2 runs (2 to 15 atoms): 29 to 1,927 s each on 8 vCPUs (AMD EPYC, Intel Xeon)."]}